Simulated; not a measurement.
{"formula": "FeIrS4", "space_group": "P2_1/c", "property": "electric field gradients and quadrupole couplings", "method": {"name": "r²SCAN", "program": "dft", "known_error": "These runs use the DFT code's usual PAW data, as the ground state did."}, "notes": ["The gradients are for atoms at rest. Vzz is the tensor's principal value of largest size. A coupling is the size of eQVzz/h, for the isotope's tabulated quadrupole moment Q (Stone, IAEA, INDC(NDS)-0833, 2021). A site's number counts its element's sites in the structure's order.", "Spin–orbit coupling is left out, which can move the gradients at and beside Ir. In our tests it moved some heavy elements' by next to nothing, and Bi's in Bi₂Se₃ by over half.", "The gradients are those of the magnetic state, whose order, uneven filling of the orbitals or slight distortion can give a site a gradient or an asymmetry that the structure's symmetry forbids. Where it makes a site's atoms differ, the largest is given. An NQR line leaves out the hyperfine field of that order, which would split it.", "The remaining notes are on the crystal's structure and ground state.", "Without a U, r²SCAN can turn an insulating sulfide or selenide with moments into a metal, as r²SCAN did GaV₄S₈ in our tests, though most such metals had no gap in HSE06 either."], "caution": "Some of these results are doubtful; see the notes after them.", "values": {"sites": {"Fe": {"Vzz_1e21_V_per_m2": -2.9, "asymmetry": 0.25}, "Ir": {"Vzz_1e21_V_per_m2": -4.09, "asymmetry": 0.82, "Vzz_axis": "at 47° to its shortest bond (to S)", "isotope": "191Ir", "quadrupole_coupling_size_MHz": 80.6, "highest_NQR_line_MHz": 44.6}, "S1": {"Vzz_1e21_V_per_m2": 10.1, "asymmetry": 0.6, "isotope": "33S", "quadrupole_coupling_size_MHz": 17.0, "highest_NQR_line_MHz": 8.99}, "S2": {"Vzz_1e21_V_per_m2": 5.55, "asymmetry": 0.9, "isotope": "33S", "quadrupole_coupling_size_MHz": 9.32, "highest_NQR_line_MHz": 5.26}}}, "structure": {"cell": {"a": 5.554, "b": 5.546, "c": 5.556, "beta": 90.54}, "sites": [["Fe", "2a", 0, 0, 0], ["Ir", "2d", 0.5, 0, 0.5], ["S", "4e", 0.1121, 0.1261, 0.626], ["S", "4e", 0.3655, 0.6177, 0.6178]], "relaxed_in": "r²SCAN", "starting_structure": "a guess, made by putting other elements into a structure that a learned potential had relaxed, and scaling its cell"}, "ground_state": {"method": "r²SCAN", "program": "dft", "energy_above_hull_meV_per_atom": 82, "magnetic_order": "ferromagnetic", "kind_of_order_is_decided_in_this_method": false}, "notes_on_the_results": {"notes": ["By Löwdin's projections in the DFT code, Ir's d orbitals hold 7.85 electrons, and dxy + dx²−y² − (dxz + dyz)/2 − dz² is −0.13, with z along the axis of Vzz. These counts move charge from anions to cations, so they compare only between sites with like neighbours, and to about 0.03 electron. A positive imbalance makes Vzz more positive, but uneven p orbitals, which aren't counted, often outweigh it.", "The gradient at Ir is less sure than the known error says.", "At Fe, S1 and S2, a coarser mesh of k-points may change the gradient by up to a quarter, or by 0.04 × 10²¹ V/m² where it is small.", "Where the asymmetry is near 1, Vzz's sign and axis say little.", "The remaining notes are on the crystal's structure and ground state.", "The magnetic order is undecided, since the lowest states are too close to rank with confidence. DFT often gives a metal weak moments that the real one lacks, so this one's may not be real."]}, "run_times": {"this_property": ["r²SCAN single point with electric field gradients (12 atoms, 1,024 k-points, spin-polarised): 85 s on 16 vCPUs (Intel Xeon).", "r²SCAN single point with electric field gradients on a coarser k-mesh as a check (12 atoms, 540 k-points, spin-polarised): 41 s on 16 vCPUs (Intel Xeon).", "r²SCAN single point (12 atoms, 540 k-points, spin-polarised): 2.0 min on 16 vCPUs (Intel Xeon).", "Together these used 65 vCPU-minutes."]}}